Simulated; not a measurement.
{"formula": "Sr2NdCu2NbO8", "space_group": "I4/mcm", "property": "electronic permittivity and Born charges", "method": {"name": "HSE06 perturbation theory, with the ions held, on the structure from r²SCAN, in its magnetic order", "program": "our DFT code", "known_error": "In our tests of HSE06 on 15 magnetic insulators, beside four in which it gave no value or didn't finish, the electronic permittivity was typically 6% from the measured one, and no crystal's mean error was much over 10%, except in two compounds of Eu, whose values were 20 and 51% too high, but no tested crystal had 4f in the core."}, "notes": ["The indices and the reflectance, at normal incidence, hold well below the gap and above the vibrations, and the polarisability is by Clausius and Mossotti's relation. A single permittivity is a mean over directions, and the single index and the reflectance follow from the mean electronic permittivity. The principal indices are listed lowest first, and the birefringence is their spread.", "Tensors have x along a and y in the plane of a and b, and a Born tensor is that of the atom at its site's listed position, with a row for each direction of the field. An element's sites are numbered in the structure's order.", "The remaining notes are on the crystal's structure and ground state.", "Nd is calculated as trivalent, with its 4f electrons held in the core, so their moment and levels are left out. Its PAW file is pslibrary's, regenerated with an added f projector that was set by agreement with VASP.", "r²SCAN can choose the wrong magnetic order, or give one to a crystal that really has none."], "caution": "Some of these results are doubtful; see the notes after them.", "structure": {"cell": {"a": 5.487, "c": 23.42}, "sites": [["Sr", "8g", 0, 0.5, 0.099], ["Nd", "4b", 0, 0.5, 0.25], ["Cu", "8f", 0, 0, 0.1779], ["Nb", "4c", 0, 0, 0], ["O", "8f", 0, 0, 0.0832], ["O", "8h", 0.1852, 0.6852, 0], ["O", "16l", 0.2484, 0.7484, 0.3162]], "relaxed_in": "r²SCAN", "starting_structure": "a calculated one from the Open Quantum Materials Database"}, "values": {"electronic_permittivity": 4.78, "refractive_index": 2.19, "principal_refractive_indices": [2.085, 2.236, 2.236], "birefringence": 0.15, "reflectance_below_the_gap": 0.139, "electronic_polarisability_Å3_per_formula_unit": 23.5, "electronic_permittivity_tensor": [[5.0, 0, 0], [0, 5.0, 0], [0, 0, 4.35]], "born_charges_e": [{"site": "Sr", "mean": 2.62, "tensor": [[2.51, 0.1, 0], [0.1, 2.51, 0], [0, 0, 2.85]]}, {"site": "Nd", "mean": 4.02, "tensor": [[3.93, 0, 0], [0, 3.93, 0], [0, 0, 4.2]]}, {"site": "Cu", "mean": 2.06, "tensor": [[2.39, 0.01, 0], [-0.01, 2.39, 0], [0, 0, 1.39]]}, {"site": "Nb", "mean": 7.43, "tensor": [[7.87, -1.03, 0], [1.03, 7.87, 0], [0, 0, 6.55]]}, {"site": "O1", "mean": -2.67, "tensor": [[-1.91, 0.09, 0], [-0.09, -1.91, 0], [0, 0, -4.2]]}, {"site": "O2", "mean": -3.03, "tensor": [[-3.84, 2.07, 0], [2.07, -3.84, 0], [0, 0, -1.42]]}, {"site": "O3", "mean": -2.35, "tensor": [[-2.53, 0.33, -0.01], [0.33, -2.53, -0.01], [-0.01, -0.01, -2.0]]}]}, "ground_state": {"method": "r²SCAN", "program": "our DFT code", "energy_above_hull_meV_per_atom": 0, "magnetic_order_without_4f_moments": "antiferromagnetic"}, "notes_on_the_results": {"notes": ["Where the gap without exact exchange is narrow or closed, as it is here, HSE06's electronic permittivity can be far off.", "The structure's stability wasn't tested in HSE06. In r²SCAN a vibration at Γ is imaginary, at 100i cm⁻¹.", "The remaining notes are on the crystal's structure and ground state.", "Without a U, the gap in r²SCAN of a compound with moments on an open d shell can be several times too narrow."]}, "run_times": {"this_property": ["Our DFT code, HSE06 single point (28 atoms, 25 k-points, spin-polarised): 12 min on 16 vCPUs (Intel Xeon).", "Our DFT code, HSE06 DFPT permittivity and Born charges with their ground state (28 atoms, 25 k-points, spin-polarised): 26 min on 32 vCPUs (Intel Xeon).", "Together these used 17 vCPU-hours."]}}